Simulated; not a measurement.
{"material": "amorphous La₁O₀.₉₁N₀.₃₉ on GaAs", "family": "amorphous insulators on silicon, germanium and other cubic channels", "design": {"channel": "GaAs", "host": "La", "guest": null, "share": 0.2, "nitrogen": 0.3}, "what": "one periodic stack of amorphous La₁O₀.₉₁N₀.₃₉ and GaAs(001), with two interfaces", "formula": "Ga48La51As40N23O54", "method": "A stack is periodic, with two abrupt interfaces on GaAs(001), and has no native oxide, interlayer, hydrogen or fixed charge. Both of the channel's faces end in Ga. The insulator has just enough extra anions to take the electrons of the faces' cut bonds. The insulator was melted and quenched between the faces by the learned potential PET-MAD, with every mass set to 25 u, under restraints that keep the channel whole, its back bonds free of anions, the anions apart and the film unpolarised. Then r²SCAN relaxed it for up to about eight steps at one k-point, with the channel's inner planes held, and lined up the two sides by the potentials at their atoms. The insulator's edges are medians over 6 cells of the glass alone, which PET-MAD quenched and r²SCAN relaxed. They are from PBE0 with 1/ε∞ of exact exchange, in one snapshot of PET-MAD's zero-point and 300 K vibrations. The channel's edges are HSE06's at r²SCAN's lattice, with the valence edge raised as spin–orbit coupling raises r²SCAN's. The code is our DFT code, but for the channel's lattice and spin–orbit shift and the glass's ε∞, which are VASP's.", "check_against_measurements": {"summary": "This method failed its check, against internal photoemission from one group on 12 channels and photoemission from seven groups on silicon. Between channels, a change in the insulator's conduction edge over the channel's valence edge was 0.68 eV off (root mean square), where 0.5 was allowed and predicting no change gives 0.70. A change of insulator was 0.69 eV off for electrons, against 0.64, and 0.87 for holes, against 0.92. Without silica, both were about twice as far off as predicting no change. Against internal photoemission, the conduction edges of insulators other than silica lay 0.5 eV too low on silicon, on average, and 0.5 eV too high on germanium. Barriers for holes were 0.7 eV too high on average, and Al₂O₃'s and HfO₂'s on silicon 0.9 to 2.3 eV too high. Nine of the alloy channels weren't compared, SiGe among them. The channel's gap, which the barrier for electrons subtracts, is unchecked, as are the density, the permittivity and the bonds.", "properties": {}}, "caveats": ["The potential feels no long-range field, and it sets where the ions near the interface end up, and so the interface's dipole. Melting eight pairs again in r²SCAN moved their mean barriers by up to 0.7 eV, and the standard errors leave that out.", "A stack has a gap if r²SCAN gives it over 0.3 eV at its one k-point. The others are averaged in, and the mean is unsound if they are the majority.", "By our own rule, a cell is partly crystallised if its cations' strongest Bragg peak is over half a perfect crystal's. Glassy ones have 0.15 to 0.4 of it, and some lie between.", "The hybrid's gaps of these glasses can miss those of real films by about 2 eV either way. Silica's is 9.9 eV against a measured 8.9 (Afanas'ev and Stesmans, 2000)."], "against_photoemission": "This very pair wasn't compared. In the check's AlLaO₃ on GaAs, the insulator's conduction edge over the channel's valence edge is 0.48 eV above one group's measured value, and the barrier for holes is 0.13 eV below what follows from that group's gap of the insulator. Nitrogen moves the valence edge, and this design may miss by another amount.", "this_stack": {"electron_barrier_ev": 1.336, "hole_barrier_ev": 0.234, "r2scan_gap_at_one_k_point_ev": 0.507}, "mean_of_all_stacks": {"electron_barrier_ev": 0.807, "hole_barrier_ev": 0.76, "percent_with_a_gap": 70.0}, "partly_crystallised": false, "strongest_bragg_peak_of_the_cations": 0.265, "mean_atom_of_the_channel_faces": {"bonds_to_insulator_anions": 1.75, "bonds_to_insulator_cations": 0.0, "bonds_along_the_face": 0.0, "share_with_under_four_bonds": 0.25}, "largest_force_left_ev_angstrom": 0.699, "quench_ps": 13.8, "structure_from_learned_potential": {"lattice_angstrom": [[11.336, 0.0, 0.0], [0.0, 11.336, 0.0], [0.0, 0.0, 34.974]], "sites_fractional": [["Ga", 0.0164, 0.9986, 0.4085], ["Ga", 0.2138, 0.1969, 0.4153], ["Ga", 0.0417, 0.507, 0.4131], ["Ga", 0.2313, 0.7298, 0.406], ["Ga", 0.5099, 0.0068, 0.3996], ["Ga", 0.7507, 0.2344, 0.4023], ["Ga", 0.501, 0.5198, 0.4077], ["Ga", 0.7932, 0.7791, 0.4069], ["As", 0.1296, 0.3595, 0.3706], ["As", 0.3694, 0.1255, 0.3664], ["As", 0.1265, 0.8705, 0.3646], ["As", 0.3725, 0.6238, 0.3643], ["As", 0.623, 0.3783, 0.3695], ["As", 0.8828, 0.1185, 0.3645], ["As", 0.6342, 0.8689, 0.3657], ["As", 0.8911, 0.6238, 0.3689], ["Ga", 0.0015, 0.2525, 0.3249], ["Ga", 0.2498, 0.9971, 0.3243], ["Ga", 0.0003, 0.7496, 0.3242], ["Ga", 0.2464, 0.4907, 0.3256], ["Ga", 0.4968, 0.2508, 0.325], ["Ga", 0.7524, 0.0008, 0.3233], ["Ga", 0.5006, 0.7481, 0.3235], ["Ga", 0.7548, 0.5069, 0.3264], ["As", 0.125, 0.125, 0.2836], ["As", 0.375, 0.375, 0.2836], ["As", 0.125, 0.625, 0.2836], ["As", 0.375, 0.875, 0.2836], ["As", 0.625, 0.125, 0.2836], ["As", 0.875, 0.375, 0.2836], ["As", 0.625, 0.625, 0.2836], ["As", 0.875, 0.875, 0.2836], ["Ga", 0.0, 0.0, 0.2431], ["Ga", 0.25, 0.25, 0.2431], ["Ga", 0.0, 0.5, 0.2431], ["Ga", 0.25, 0.75, 0.2431], ["Ga", 0.5, 0.0, 0.2431], ["Ga", 0.75, 0.25, 0.2431], ["Ga", 0.5, 0.5, 0.2431], ["Ga", 0.75, 0.75, 0.2431], ["As", 0.125, 0.375, 0.2026], ["As", 0.375, 0.125, 0.2026], ["As", 0.125, 0.875, 0.2026], ["As", 0.375, 0.625, 0.2026], ["As", 0.625, 0.375, 0.2026], ["As", 0.875, 0.125, 0.2026], ["As", 0.625, 0.875, 0.2026], ["As", 0.875, 0.625, 0.2026], ["Ga", 0.0, 0.25, 0.1621], ["Ga", 0.25, 0.0, 0.1621], ["Ga", 0.0, 0.75, 0.1621], ["Ga", 0.25, 0.5, 0.1621], ["Ga", 0.5, 0.25, 0.1621], ["Ga", 0.75, 0.0, 0.1621], ["Ga", 0.5, 0.75, 0.1621], ["Ga", 0.75, 0.5, 0.1621], ["As", 0.125, 0.125, 0.1216], ["As", 0.375, 0.375, 0.1216], ["As", 0.125, 0.625, 0.1216], ["As", 0.375, 0.875, 0.1216], ["As", 0.625, 0.125, 0.1216], ["As", 0.875, 0.375, 0.1216], ["As", 0.625, 0.625, 0.1216], ["As", 0.875, 0.875, 0.1216], ["Ga", 0.0096, 0.9949, 0.0796], ["Ga", 0.256, 0.2462, 0.0794], ["Ga", 0.9985, 0.5043, 0.0806], ["Ga", 0.2554, 0.748, 0.08], ["Ga", 0.4986, 0.0048, 0.08], ["Ga", 0.7551, 0.2453, 0.081], ["Ga", 0.5021, 0.4982, 0.0797], ["Ga", 0.7512, 0.7494, 0.0803], ["As", 0.1299, 0.3812, 0.0412], ["As", 0.3911, 0.1351, 0.0356], ["As", 0.1381, 0.8722, 0.0386], ["As", 0.3884, 0.6324, 0.0356], ["As", 0.6276, 0.3663, 0.0415], ["As", 0.8922, 0.1293, 0.039], ["As", 0.6338, 0.8879, 0.0403], ["As", 0.8859, 0.6406, 0.0384], ["Ga", 0.9881, 0.2821, 0.9986], ["Ga", 0.2812, 0.9835, 0.9988], ["Ga", 0.0375, 0.7562, 0.9864], ["Ga", 0.2293, 0.5288, 0.0008], ["Ga", 0.5503, 0.2411, 0.9873], ["Ga", 0.7481, 0.0296, 0.999], ["Ga", 0.5036, 0.7897, 0.9955], ["Ga", 0.7727, 0.4827, 0.0086], ["N", 0.924, 0.6341, 0.7222], ["La", 0.4751, 0.54, 0.9397], ["La", 0.2865, 0.6323, 0.4915], ["La", 0.3553, 0.1054, 0.5935], ["La", 0.6155, 0.0287, 0.8193], ["La", 0.9392, 0.9086, 0.6547], ["La", 0.795, 0.7493, 0.7637], ["O", 0.2997, 0.6829, 0.7226], ["O", 0.5667, 0.2391, 0.8045], ["O", 0.8286, 0.1142, 0.5248], ["La", 0.9883, 0.1245, 0.5759], ["O", 0.8891, 0.0669, 0.89], ["N", 0.726, 0.4271, 0.6676], ["N", 0.6071, 0.6254, 0.5591], ["O", 0.278, 0.1933, 0.7853], ["La", 0.5194, 0.3509, 0.6686], ["La", 0.97, 0.692, 0.4721], ["La", 0.9489, 0.0789, 0.7509], ["N", 0.6735, 0.147, 0.97], ["O", 0.3839, 0.8741, 0.9748], ["La", 0.5463, 0.473, 0.7901], ["N", 0.0352, 0.1001, 0.645], ["O", 0.5691, 0.3425, 0.6003], ["La", 0.8333, 0.7601, 0.5703], ["O", 0.6555, 0.8755, 0.5199], ["O", 0.0271, 0.678, 0.5882], ["O", 0.8002, 0.97, 0.7904], ["O", 0.5788, 0.7425, 0.9509], ["N", 0.734, 0.2028, 0.4523], ["O", 0.8049, 0.0044, 0.6927], ["La", 0.1615, 0.834, 0.5798], ["O", 0.4095, 0.9042, 0.693], ["N", 0.0223, 0.0923, 0.815], ["La", 0.2857, 0.2437, 0.9491], ["La", 0.1016, 0.2863, 0.6649], ["O", 0.3117, 0.2634, 0.4521], ["N", 0.4527, 0.2015, 0.5271], ["O", 0.8052, 0.2243, 0.6035], ["N", 0.2624, 0.4741, 0.5351], ["N", 0.2311, 0.0406, 0.9515], ["La", 0.2163, 0.0084, 0.8025], ["La", 0.6419, 0.1776, 0.5631], ["La", 0.6869, 0.5554, 0.5034], ["O", 0.1256, 0.5256, 0.8668], ["La", 0.0637, 0.4946, 0.561], ["N", 0.8077, 0.7225, 0.6338], ["O", 0.3086, 0.9269, 0.6174], ["O", 0.7411, 0.7282, 0.4547], ["La", 0.667, 0.6313, 0.6732], ["La", 0.2208, 0.0015, 0.6791], ["La", 0.5121, 0.221, 0.4656], ["O", 0.5866, 0.4835, 0.887], ["N", 0.4929, 0.3195, 0.9432], ["O", 0.2706, 0.2627, 0.884], ["O", 0.4792, 0.5671, 0.6477], ["La", 0.8841, 0.3017, 0.4903], ["N", 0.5373, 0.0123, 0.4511], ["N", 0.3695, 0.4386, 0.8264], ["O", 0.0386, 0.2974, 0.5348], ["La", 0.0327, 0.0186, 0.9362], ["La", 0.76, 0.9997, 0.4775], ["O", 0.9046, 0.8899, 0.4327], ["O", 0.8818, 0.6052, 0.5258], ["La", 0.2993, 0.6349, 0.8408], ["O", 0.9544, 0.9195, 0.5857], ["O", 0.3427, 0.6971, 0.5885], ["O", 0.8081, 0.9338, 0.9587], ["La", 0.682, 0.0362, 0.9118], ["O", 0.5028, 0.5621, 0.4576], ["La", 0.1168, 0.7501, 0.7449], ["La", 0.3344, 0.9179, 0.9076], ["La", 0.2382, 0.9559, 0.4883], ["La", 0.9369, 0.917, 0.8437], ["O", 0.3949, 0.8177, 0.5148], ["O", 0.694, 0.8817, 0.8613], ["O", 0.0652, 0.2505, 0.9527], ["O", 0.4817, 0.0464, 0.8788], ["O", 0.8825, 0.3937, 0.979], ["O", 0.4123, 0.6991, 0.8903], ["La", 0.2445, 0.2708, 0.5153], ["La", 0.6179, 0.6888, 0.8624], ["O", 0.8173, 0.6645, 0.8926], ["La", 0.0683, 0.4608, 0.926], ["N", 0.1199, 0.083, 0.4407], ["O", 0.731, 0.3715, 0.5278], ["O", 0.1078, 0.6097, 0.9771], ["O", 0.6894, 0.5314, 0.965], ["La", 0.442, 0.5133, 0.5814], ["N", 0.0105, 0.425, 0.622], ["N", 0.1984, 0.0528, 0.5476], ["O", 0.9424, 0.4789, 0.455], ["O", 0.6947, 0.2153, 0.8763], ["O", 0.2985, 0.1968, 0.6531], ["N", 0.142, 0.6218, 0.4364], ["O", 0.9743, 0.392, 0.8054], ["O", 0.1315, 0.9263, 0.8844], ["La", 0.7704, 0.4259, 0.6018], ["O", 0.329, 0.8014, 0.442], ["O", 0.9684, 0.7462, 0.8057], ["O", 0.2724, 0.4597, 0.9542], ["N", 0.1218, 0.9634, 0.7404], ["O", 0.4637, 0.9932, 0.7799], ["O", 0.4906, 0.3917, 0.734], ["O", 0.1336, 0.7785, 0.5076], ["La", 0.9902, 0.6178, 0.6543], ["La", 0.875, 0.4447, 0.7465], ["La", 0.4365, 0.7975, 0.7554], ["La", 0.1926, 0.335, 0.8258], ["La", 0.4776, 0.2853, 0.8681], ["La", 0.5955, 0.9772, 0.6741], ["O", 0.6255, 0.7678, 0.7217], ["La", 0.7809, 0.7241, 0.9525], ["La", 0.3336, 0.7286, 0.6592], ["O", 0.2572, 0.7971, 0.7971], ["La", 0.5092, 0.8232, 0.5683], ["La", 0.8046, 0.2101, 0.6722], ["O", 0.4959, 0.6731, 0.8082], ["O", 0.5566, 0.0173, 0.6019], ["O", 0.9051, 0.3901, 0.889], ["La", 0.8882, 0.2322, 0.8464], ["La", 0.921, 0.5655, 0.8409], ["N", 0.9523, 0.2703, 0.7157], ["La", 0.7294, 0.3612, 0.9257], ["La", 0.5302, 0.8068, 0.4651], ["N", 0.5906, 0.1656, 0.6923], ["N", 0.7532, 0.5675, 0.7958], ["La", 0.4545, 0.1941, 0.7515], ["N", 0.1258, 0.794, 0.6641]]}, "structure_after_r2scan": {"lattice_angstrom": [[11.336, 0.0, 0.0], [0.0, 11.336, 0.0], [0.0, 0.0, 34.974]], "sites_fractional": [["Ga", 0.0067, 0.0029, 0.4078], ["Ga", 0.2107, 0.1977, 0.4125], ["Ga", 0.0346, 0.5047, 0.4105], ["Ga", 0.2217, 0.7287, 0.4073], ["Ga", 0.5057, 0.0061, 0.4006], ["Ga", 0.7423, 0.2362, 0.4009], ["Ga", 0.4871, 0.514, 0.4032], ["Ga", 0.7837, 0.7848, 0.4075], ["As", 0.1278, 0.3604, 0.3686], ["As", 0.3672, 0.1235, 0.3653], ["As", 0.1218, 0.8722, 0.3652], ["As", 0.3633, 0.6287, 0.3628], ["As", 0.6199, 0.3798, 0.3667], ["As", 0.8784, 0.1223, 0.3633], ["As", 0.6303, 0.8717, 0.3647], ["As", 0.8847, 0.6272, 0.3689], ["Ga", 0.0007, 0.2524, 0.3244], ["Ga", 0.2476, 0.9943, 0.3246], ["Ga", 0.999, 0.7495, 0.3248], ["Ga", 0.2446, 0.4906, 0.3251], ["Ga", 0.4955, 0.2493, 0.3248], ["Ga", 0.7514, 0.0007, 0.3233], ["Ga", 0.4996, 0.748, 0.3238], ["Ga", 0.7548, 0.5081, 0.3264], ["As", 0.125, 0.125, 0.2836], ["As", 0.375, 0.375, 0.2836], ["As", 0.125, 0.625, 0.2836], ["As", 0.375, 0.875, 0.2836], ["As", 0.625, 0.125, 0.2836], ["As", 0.875, 0.375, 0.2836], ["As", 0.625, 0.625, 0.2836], ["As", 0.875, 0.875, 0.2836], ["Ga", 0.0, 0.0, 0.2431], ["Ga", 0.25, 0.25, 0.2431], ["Ga", 0.0, 0.5, 0.2431], ["Ga", 0.25, 0.75, 0.2431], ["Ga", 0.5, 0.0, 0.2431], ["Ga", 0.75, 0.25, 0.2431], ["Ga", 0.5, 0.5, 0.2431], ["Ga", 0.75, 0.75, 0.2431], ["As", 0.125, 0.375, 0.2026], ["As", 0.375, 0.125, 0.2026], ["As", 0.125, 0.875, 0.2026], ["As", 0.375, 0.625, 0.2026], ["As", 0.625, 0.375, 0.2026], ["As", 0.875, 0.125, 0.2026], ["As", 0.625, 0.875, 0.2026], ["As", 0.875, 0.625, 0.2026], ["Ga", 0.0, 0.25, 0.1621], ["Ga", 0.25, 0.0, 0.1621], ["Ga", 0.0, 0.75, 0.1621], ["Ga", 0.25, 0.5, 0.1621], ["Ga", 0.5, 0.25, 0.1621], ["Ga", 0.75, 0.0, 0.1621], ["Ga", 0.5, 0.75, 0.1621], ["Ga", 0.75, 0.5, 0.1621], ["As", 0.125, 0.125, 0.1216], ["As", 0.375, 0.375, 0.1216], ["As", 0.125, 0.625, 0.1216], ["As", 0.375, 0.875, 0.1216], ["As", 0.625, 0.125, 0.1216], ["As", 0.875, 0.375, 0.1216], ["As", 0.625, 0.625, 0.1216], ["As", 0.875, 0.875, 0.1216], ["Ga", 0.0021, 0.0012, 0.081], ["Ga", 0.2552, 0.2475, 0.0791], ["Ga", 0.001, 0.4993, 0.0823], ["Ga", 0.2556, 0.7468, 0.0804], ["Ga", 0.4987, 0.0043, 0.0797], ["Ga", 0.7521, 0.2468, 0.0814], ["Ga", 0.4994, 0.4995, 0.0795], ["Ga", 0.7432, 0.7575, 0.0815], ["As", 0.1246, 0.3806, 0.0404], ["As", 0.3855, 0.1318, 0.0358], ["As", 0.1353, 0.8824, 0.0403], ["As", 0.3812, 0.632, 0.0351], ["As", 0.6207, 0.3629, 0.0421], ["As", 0.886, 0.1306, 0.0396], ["As", 0.6325, 0.8882, 0.0387], ["As", 0.8701, 0.6301, 0.0426], ["Ga", 0.9795, 0.2815, 0.9987], ["Ga", 0.2745, 0.9859, 0.9968], ["Ga", 0.0251, 0.7326, 0.0086], ["Ga", 0.2159, 0.5325, 0.0003], ["Ga", 0.5408, 0.2343, 0.9884], ["Ga", 0.7524, 0.027, 0.9971], ["Ga", 0.4948, 0.7893, 0.9957], ["Ga", 0.762, 0.4772, 0.0079], ["N", 0.8831, 0.6347, 0.721], ["La", 0.4606, 0.5402, 0.9419], ["La", 0.2647, 0.6331, 0.4934], ["La", 0.3107, 0.1053, 0.5909], ["La", 0.5687, 0.0183, 0.8174], ["La", 0.8927, 0.9078, 0.651], ["La", 0.7497, 0.7389, 0.7621], ["O", 0.249, 0.6713, 0.7222], ["O", 0.5341, 0.2223, 0.8045], ["O", 0.7986, 0.1216, 0.5239], ["La", 0.9556, 0.1211, 0.5741], ["O", 0.8566, 0.0743, 0.8879], ["N", 0.6789, 0.4208, 0.6631], ["N", 0.5454, 0.6256, 0.548], ["O", 0.2406, 0.1903, 0.7898], ["La", 0.4613, 0.3408, 0.665], ["La", 0.9457, 0.6706, 0.473], ["La", 0.9018, 0.0647, 0.7473], ["N", 0.6656, 0.1414, 0.971], ["O", 0.3756, 0.8751, 0.9756], ["La", 0.5099, 0.4959, 0.7815], ["N", 0.0072, 0.0897, 0.6431], ["O", 0.5246, 0.3343, 0.5976], ["La", 0.792, 0.7536, 0.5662], ["O", 0.631, 0.8891, 0.5225], ["O", 0.9796, 0.6734, 0.5853], ["O", 0.7504, 0.9543, 0.7886], ["O", 0.5696, 0.7438, 0.9508], ["N", 0.7221, 0.2027, 0.4499], ["O", 0.754, 0.9994, 0.6884], ["La", 0.1212, 0.8279, 0.5805], ["O", 0.366, 0.8841, 0.6905], ["N", 0.9689, 0.0858, 0.8118], ["La", 0.2771, 0.2464, 0.9492], ["La", 0.0675, 0.2776, 0.6662], ["O", 0.3061, 0.2688, 0.4484], ["N", 0.4075, 0.1853, 0.5263], ["O", 0.7661, 0.2291, 0.6024], ["N", 0.2332, 0.4629, 0.5301], ["N", 0.2171, 0.0416, 0.9509], ["La", 0.1654, 0.0046, 0.8035], ["La", 0.6083, 0.1611, 0.5628], ["La", 0.6445, 0.547, 0.499], ["O", 0.1018, 0.5322, 0.8666], ["La", 0.041, 0.4895, 0.5632], ["N", 0.7543, 0.7136, 0.628], ["O", 0.2906, 0.9156, 0.6117], ["O", 0.7275, 0.7343, 0.4548], ["La", 0.6204, 0.6209, 0.6712], ["La", 0.179, 0.9894, 0.6774], ["La", 0.4953, 0.2233, 0.4698], ["O", 0.5683, 0.4864, 0.8899], ["N", 0.4807, 0.3198, 0.9466], ["O", 0.2444, 0.2827, 0.8868], ["O", 0.437, 0.5605, 0.6433], ["La", 0.8479, 0.314, 0.4927], ["N", 0.5321, 0.0108, 0.4515], ["N", 0.3502, 0.4474, 0.8243], ["O", 0.0054, 0.2981, 0.5347], ["La", 0.0182, 0.0384, 0.9289], ["La", 0.7479, 0.0004, 0.4771], ["O", 0.894, 0.8952, 0.4308], ["O", 0.8459, 0.573, 0.5227], ["La", 0.2757, 0.6409, 0.8417], ["O", 0.9052, 0.9176, 0.583], ["O", 0.2858, 0.681, 0.5852], ["O", 0.8277, 0.9315, 0.96], ["La", 0.6583, 0.0432, 0.9102], ["O", 0.4837, 0.5474, 0.4527], ["La", 0.0721, 0.7451, 0.7457], ["La", 0.3171, 0.9159, 0.906], ["La", 0.2049, 0.953, 0.49], ["La", 0.8803, 0.9123, 0.8409], ["O", 0.36, 0.8367, 0.5185], ["O", 0.6706, 0.882, 0.8645], ["O", 0.0509, 0.2482, 0.9522], ["O", 0.4587, 0.0443, 0.8796], ["O", 0.8746, 0.3938, 0.9796], ["O", 0.3929, 0.7015, 0.8926], ["La", 0.207, 0.2652, 0.5086], ["La", 0.5909, 0.6877, 0.8633], ["O", 0.8017, 0.6677, 0.8932], ["La", 0.0553, 0.4521, 0.923], ["N", 0.1124, 0.09, 0.4384], ["O", 0.6714, 0.3591, 0.5238], ["O", 0.0921, 0.6234, 0.9779], ["O", 0.6805, 0.5349, 0.9662], ["La", 0.3967, 0.5032, 0.5767], ["N", 0.0066, 0.4318, 0.6261], ["N", 0.1527, 0.0518, 0.5464], ["O", 0.9345, 0.4656, 0.4505], ["O", 0.6641, 0.2249, 0.8774], ["O", 0.2671, 0.2051, 0.6517], ["N", 0.1293, 0.6193, 0.435], ["O", 0.9583, 0.3959, 0.8041], ["O", 0.123, 0.9426, 0.8803], ["La", 0.7137, 0.4238, 0.5982], ["O", 0.3147, 0.7989, 0.4438], ["O", 0.9306, 0.7443, 0.805], ["O", 0.2568, 0.4666, 0.9542], ["N", 0.0802, 0.9562, 0.7389], ["O", 0.4209, 0.9904, 0.7768], ["O", 0.444, 0.3907, 0.7308], ["O", 0.1014, 0.7655, 0.5073], ["La", 0.9454, 0.6176, 0.6518], ["La", 0.8505, 0.4407, 0.7465], ["La", 0.388, 0.7966, 0.7534], ["La", 0.1693, 0.344, 0.8252], ["La", 0.459, 0.2988, 0.8643], ["La", 0.5458, 0.9807, 0.6711], ["O", 0.5735, 0.7271, 0.7264], ["La", 0.7678, 0.7257, 0.9514], ["La", 0.2867, 0.7098, 0.6584], ["O", 0.218, 0.7914, 0.7977], ["La", 0.4616, 0.8219, 0.5731], ["La", 0.7518, 0.2141, 0.6718], ["O", 0.4695, 0.6904, 0.8095], ["O", 0.5213, 0.0172, 0.6019], ["O", 0.8898, 0.3855, 0.8882], ["La", 0.8551, 0.2332, 0.8408], ["La", 0.8956, 0.5646, 0.8395], ["N", 0.9036, 0.2601, 0.7162], ["La", 0.7142, 0.3627, 0.9251], ["La", 0.511, 0.8152, 0.4726], ["N", 0.5383, 0.1637, 0.6917], ["N", 0.7225, 0.5554, 0.7955], ["La", 0.412, 0.1969, 0.7521], ["N", 0.0875, 0.7968, 0.6569]]}, "definitions": "The barrier for holes is the channel's valence edge less the insulator's, and that for electrons is the insulator's conduction edge less the channel's. By our own rule, the glass's valence edge passes over one filled level for every 20 anions, which in oxides usually puts it 0.2 to 0.7 eV under the highest, and with nitrogen can put it further. Its conduction edge passes over up to as many empty levels that are spread over fewer than ten atoms.", "run_times": ["r²SCAN and HSE06 on the channel's crystal in our DFT code (8 atoms): 46 s on 16 vCPUs (Intel Xeon).", "melt, quench and vibrations of the glass with PET-MAD, 6 runs (92 atoms): 809 to 1,671 s each on 4 vCPUs (AMD EPYC, Intel Xeon).", "r²SCAN relaxation of the glass in our DFT code, 6 runs (92 atoms): 412 to 1,314 s each on 16 vCPUs (AMD EPYC).", "levels of the glass in our DFT code, once with HSE06 and twice with dielectric-dependent PBE0, 6 runs (92 atoms): 327 to 481 s each on 16 vCPUs (AMD EPYC).", "melt and quench of the insulator on the channel with PET-MAD, 10 runs (216 atoms): 580 to 2,804 s each on 16 vCPUs (AMD EPYC, Intel Xeon).", "r²SCAN relaxation of the stack in our DFT code, 10 runs (216 atoms): 360 to 957 s each on 16 vCPUs (AMD EPYC, Intel Xeon)."]}